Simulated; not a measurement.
{"formula": "ZnInGaO4", "crystal": "ordered InGaZnO4", "space_group": "R3m", "property": "how much a point defect lowers the lattice thermal conductivity", "of": {"defect": "Er on Ga's site", "site": "3a (0, 0, 0.4313)", "charge": 0, "unpaired_electrons": 0, "guest's_distance_from_that_site_in_r²SCAN_Å": 0.04, "masses_amu": {"Er": 167.3, "Ga": 69.7}, "1e20_per_cm3_as_percent_of_the_atoms": 0.12}, "series": ["Defects on Ga's site in ordered InGaZnO4, at a charge of 0, as scatterers of heat", "Er on Ga's site in ordered InGaZnO4, at each charge, as a scatterer of heat", "Er on Ga's site in different crystals, at a charge of 0, as a scatterer of heat"], "method": {"programs": "VASP 6.6.1 for the forces, phono3py 4.13 for three-phonon scattering and the Boltzmann equation, FourPhonon 1.3 for four-phonon scattering, and our own scripts for the sum over the three lowest branches, isotope scattering (by Tamura's formula), relaxations, force constants and T-matrix", "steps": ["The defect's spin and starting structure were taken from a separate search of ours in VASP, among several structures.", "It was relaxed in r²SCAN in supercells of 63 and 175 sites, and from r²SCAN's structure in HSE06 and in PBEsol in 63, each at that method's own lattice constants. Its distances and stretching constants are given for the large supercell in r²SCAN, and for the small one in the other two.", "In each of those, force constants were calculated for the guest and its first neighbours, and for any far-moved or spin-bearing atoms and their neighbours, by moves of ±0.02 Å, with symmetry used for equivalent atoms. In r²SCAN's small supercell that was done for the nearest 15 atoms, out to about the second neighbours, and every method takes the outer ones' part from there. HSE06 and PBEsol take the change from the small supercell to the large one from r²SCAN. Further out, to about 9 Å, the change in the force constants comes from the defect's strain and the pure crystal's third-order constants.", "Each phonon's rate of scattering is the T-matrix's, which holds to all orders for one defect in an endless crystal (after Mingo and others, 2010). It's averaged over the defect's orientations, multiplied by the concentration, and added to the phonon's other rates. A rate that is given for a frequency is a weighted mean over the phonons within about 12% of it, each scaled to it as the fourth power (or within about 20% and as the square, for the pure crystal's). So near a sharp resonance it can be far from the rate at that very frequency. Mass and bonds interfere, so their separate parts don't add up to the whole. A resonance here is a frequency at which one scattering channel's phase shift rises through an odd multiple of π/2, where that channel scatters as strongly as it can. It may be sharp or very broad, and is counted only if the shift goes on by at least 0.1π before it falls back. The shifts are found with the crystal's spectrum smoothed over about 0.2% of its highest frequency, so a resonance that needs a sharper feature of that spectrum, such as a flat band's edge, isn't counted. In 200 tests on coarser grids of frequencies and wavevectors, 96% gave the same result within 3%. In the others the lowest resonance moved by up to 60%, or was found on only one grid.", "The pure crystal was relaxed in each method, at 0 K and with no thermal expansion. HSE06's was relaxed in r²SCAN with the hybrid's change in the forces and stress added, as found in a supercell of 63 atoms.", "Its harmonic force constants come from moving each atom by ±0.02 Å, in r²SCAN in a supercell of 224 atoms. HSE06's and PBEsol's are those, plus the method's own difference from r²SCAN in 63 atoms. Each supercell has one k-point, away from Γ, and a cutoff of 420 eV. The dipoles' long-range part has VASP's Born charges in PBEsol, and the electronic permittivity in r²SCAN from our DFT code. It's multiplied by 1.07 in HSE06 and 0.89 in PBEsol, as fitted to their distant force constants.", "Its third- and fourth-order constants were fitted to the forces in small, randomly shaken supercells, in r²SCAN and in PBEsol. HSE06 has no fit of its own. It takes r²SCAN's, with the third order multiplied by 0.97, the ratio of the two methods' cubic forces in one shaken supercell.", "The conductivity is the lattice's alone, with three-phonon, four-phonon and natural isotope scattering, and is a mean over directions unless one is named. Relaxation times were summed over a mesh of 4,761 wavevectors, except in the three lowest branches, which our own script summed over 6,000 distinct ones that crowd towards Γ. There the three- and four-phonon rates are interpolated, with the three-phonon ones near Γ calculated on meshes two and four times as fine. For longer waves than were calculated, both are taken to fall as the square of the frequency. What the full solution of the Boltzmann equation adds to the relaxation times' result was taken from a mesh of 729 wavevectors, and the tunnelling between branches was added."], "known_error": "This method missed our pass mark against measurements at 300 K. For 11 impurities that give few free carriers, r²SCAN's added thermal resistivity is typically off by a factor of 1.6, either way, where the mark was 1.5. The worst three are off by 2.5 to 3, and the conductivity itself typically by 22%. Of 21 pairs of their samples that differ clearly, 15 are in the right order. A twelfth impurity gave no result. No oxide is in that check. The change in the force constants is cut off beyond the nearest atoms, in every method alike. Against r²SCAN's own forces for a frozen sound wave, on ten dopants, that put the bonds' part of the scattering off by about 10% in the middle of the acoustic band, and by a typical factor of 1.5 (2.7 at worst) at the lowest frequencies tested, either way. Against published calculations of 12 defects, r²SCAN's added resistivity is within 40% for nine. For three shallow dopants it's about two to four times smaller than theirs, which we haven't explained."}, "results": {"r²SCAN": {"mean_conductivity_at_300_K_W_per_m_K": {"pure": 24.6, "1e17 per cm³": 24.6, "1e18 per cm³": 24.6, "1e19 per cm³": 23.9, "1e20 per cm³": 20.2, "1e21 per cm³": 12.6}, "defects_per_cm3_that_lower_it_by": {"a tenth": 4.2e+19, "half": "over 1e21"}, "with_1e20_defects_per_cm3": {"fall_at_300_K_percent": 18, "added_thermal_resistivity_at_300_K_m_K_per_kW": 8.9, "conductivity_at_300_K_with_part_of_the_scattering_W_per_m_K": {"the change of mass alone": 22.1, "the change of the bonds alone": 23.0}, "other_conductivities_W_per_m_K": {"across c, at 300 K": {"pure": 27.8, "with_defects": 22.3}, "along c, at 300 K": {"pure": 18.2, "with_defects": 16.0}, "at 200 K": {"pure": 43.5, "with_defects": 32.6}, "at 400 K": {"pure": 17.2, "with_defects": 14.8}, "at 600 K": {"pure": 10.6, "with_defects": 9.6}, "with boundaries that limit free paths to 20 nm, at 300 K": {"pure": 5.76, "with_defects": 4.99}, "with boundaries that limit free paths to 100 nm, at 300 K": {"pure": 10.4, "with_defects": 8.29}, "with boundaries that limit free paths to 1000 nm, at 300 K": {"pure": 17.0, "with_defects": 13.2}}, "below_which_half_of_the_heat_is_carried_by_relaxation_times_at_300_K": {"frequency_THz": {"pure": 1.7}, "free_path_nm": {"pure": 180}}, "mean_scattering_rates_of_phonons_at_300_K_per_ns": {"0.5 THz": {"by_the_defects": 0.016, "by_their_mass_alone": 0.012, "by_their_bonds_alone": 0.0034, "in_the_pure_crystal": 1.8}, "1 THz": {"by_the_defects": 0.36, "by_their_mass_alone": 0.21, "by_their_bonds_alone": 0.059, "in_the_pure_crystal": 8.0}, "1.5 THz": {"by_the_defects": 3.2, "by_their_mass_alone": 1.4, "by_their_bonds_alone": 0.38, "in_the_pure_crystal": 21}, "2 THz": {"by_the_defects": 24, "by_their_mass_alone": 4.7, "by_their_bonds_alone": 2.6, "in_the_pure_crystal": 37}, "3 THz": {"by_the_defects": 57, "by_their_mass_alone": 11, "by_their_bonds_alone": 29, "in_the_pure_crystal": 130}, "4 THz": {"by_the_defects": 30, "by_their_mass_alone": 42, "by_their_bonds_alone": 28, "in_the_pure_crystal": 170}}}, "lowest_resonance": {"frequency_THz": 2.4}, "the_guest's_neighbours": [{"to": "3 O", "distance_Å": 2.1, "stretching_constant_eV_per_Å2": 11.0}, {"to": "1 O", "distance_Å": 2.16, "stretching_constant_eV_per_Å2": 6.5}, {"to": "1 O", "distance_Å": 2.18, "stretching_constant_eV_per_Å2": 6.3}], "Ga's_neighbours_in_the_pure_crystal": [{"to": "3 O", "distance_Å": 1.92, "stretching_constant_eV_per_Å2": 7.7}, {"to": "1 O", "distance_Å": 1.95, "stretching_constant_eV_per_Å2": 5.6}, {"to": "1 O", "distance_Å": 1.97, "stretching_constant_eV_per_Å2": 5.3}], "principal_stiffnesses_against_moving_that_atom_alone_eV_per_Å2": {"Er": [18.7, 23.4, 23.4], "Ga in the pure crystal": [17.6, 20.7, 20.7]}}, "HSE06": {"mean_conductivity_at_300_K_W_per_m_K": {"pure": 25.5, "1e17 per cm³": 25.5, "1e18 per cm³": 25.4, "1e19 per cm³": 24.7, "1e20 per cm³": 20.9, "1e21 per cm³": 13.2}, "defects_per_cm3_that_lower_it_by": {"a tenth": 4.2e+19, "half": "over 1e21"}, "with_1e20_defects_per_cm3": {"fall_at_300_K_percent": 18, "added_thermal_resistivity_at_300_K_m_K_per_kW": 8.5, "conductivity_at_300_K_with_part_of_the_scattering_W_per_m_K": {"the change of mass alone": 22.8, "the change of the bonds alone": 23.9}, "other_conductivities_W_per_m_K": {"across c, at 300 K": {"pure": 28.7, "with_defects": 23.0}, "along c, at 300 K": {"pure": 19.1, "with_defects": 16.8}, "at 200 K": {"pure": 44.8, "with_defects": 33.6}, "at 400 K": {"pure": 17.8, "with_defects": 15.3}, "at 600 K": {"pure": 11.0, "with_defects": 9.94}, "with boundaries that limit free paths to 20 nm, at 300 K": {"pure": 5.88, "with_defects": 5.1}, "with boundaries that limit free paths to 100 nm, at 300 K": {"pure": 10.7, "with_defects": 8.5}, "with boundaries that limit free paths to 1000 nm, at 300 K": {"pure": 17.4, "with_defects": 13.5}}, "below_which_half_of_the_heat_is_carried_by_relaxation_times_at_300_K": {"frequency_THz": {"pure": 1.7}, "free_path_nm": {"pure": 180}}, "mean_scattering_rates_of_phonons_at_300_K_per_ns": {"0.5 THz": {"by_the_defects": 0.015, "by_their_mass_alone": 0.011, "by_their_bonds_alone": 0.0032, "in_the_pure_crystal": 1.7}, "1 THz": {"by_the_defects": 0.32, "by_their_mass_alone": 0.2, "by_their_bonds_alone": 0.053, "in_the_pure_crystal": 8.2}, "1.5 THz": {"by_the_defects": 2.7, "by_their_mass_alone": 1.3, "by_their_bonds_alone": 0.32, "in_the_pure_crystal": 20}, "2 THz": {"by_the_defects": 17, "by_their_mass_alone": 4.4, "by_their_bonds_alone": 2.0, "in_the_pure_crystal": 35}, "3 THz": {"by_the_defects": 54, "by_their_mass_alone": 9.0, "by_their_bonds_alone": 29, "in_the_pure_crystal": 120}, "4 THz": {"by_the_defects": 35, "by_their_mass_alone": 43, "by_their_bonds_alone": 26, "in_the_pure_crystal": 170}}}, "lowest_resonance": {"frequency_THz": 3.6}, "the_guest's_neighbours": [{"to": "3 O", "distance_Å": 2.09, "stretching_constant_eV_per_Å2": 11.7}, {"to": "1 O", "distance_Å": 2.15, "stretching_constant_eV_per_Å2": 6.7}, {"to": "1 O", "distance_Å": 2.17, "stretching_constant_eV_per_Å2": 6.5}], "Ga's_neighbours_in_the_pure_crystal": [{"to": "3 O", "distance_Å": 1.91, "stretching_constant_eV_per_Å2": 7.0}, {"to": "2 O", "distance_Å": 1.96, "stretching_constant_eV_per_Å2": 4.8}], "principal_stiffnesses_against_moving_that_atom_alone_eV_per_Å2": {"Er": [19.4, 23.9, 23.9], "Ga in the pure crystal": [17.0, 20.2, 20.2]}}, "PBEsol": {"mean_conductivity_at_300_K_W_per_m_K": {"pure": 23.3, "1e17 per cm³": 23.3, "1e18 per cm³": 23.2, "1e19 per cm³": 22.6, "1e20 per cm³": 19.3, "1e21 per cm³": 12.1}, "defects_per_cm3_that_lower_it_by": {"a tenth": 4.4e+19, "half": "over 1e21"}, "with_1e20_defects_per_cm3": {"fall_at_300_K_percent": 17, "added_thermal_resistivity_at_300_K_m_K_per_kW": 9.0, "conductivity_at_300_K_with_part_of_the_scattering_W_per_m_K": {"the change of mass alone": 21.0, "the change of the bonds alone": 21.8}, "other_conductivities_W_per_m_K": {"across c, at 300 K": {"pure": 26.2, "with_defects": 21.2}, "along c, at 300 K": {"pure": 17.5, "with_defects": 15.4}, "at 200 K": {"pure": 41.0, "with_defects": 31.0}, "at 400 K": {"pure": 16.3, "with_defects": 14.1}, "at 600 K": {"pure": 10.2, "with_defects": 9.23}, "with boundaries that limit free paths to 20 nm, at 300 K": {"pure": 5.48, "with_defects": 4.77}, "with boundaries that limit free paths to 100 nm, at 300 K": {"pure": 9.81, "with_defects": 7.9}, "with boundaries that limit free paths to 1000 nm, at 300 K": {"pure": 16.0, "with_defects": 12.6}}, "below_which_half_of_the_heat_is_carried_by_relaxation_times_at_300_K": {"frequency_THz": {"pure": 1.6}, "free_path_nm": {"pure": 190}}, "mean_scattering_rates_of_phonons_at_300_K_per_ns": {"0.5 THz": {"by_the_defects": 0.018, "by_their_mass_alone": 0.013, "by_their_bonds_alone": 0.0036, "in_the_pure_crystal": 1.9}, "1 THz": {"by_the_defects": 0.39, "by_their_mass_alone": 0.23, "by_their_bonds_alone": 0.063, "in_the_pure_crystal": 8.4}, "1.5 THz": {"by_the_defects": 3.6, "by_their_mass_alone": 1.6, "by_their_bonds_alone": 0.4, "in_the_pure_crystal": 22}, "2 THz": {"by_the_defects": 30, "by_their_mass_alone": 5.3, "by_their_bonds_alone": 3.3, "in_the_pure_crystal": 40}, "3 THz": {"by_the_defects": 60, "by_their_mass_alone": 15, "by_their_bonds_alone": 23, "in_the_pure_crystal": 120}, "4 THz": {"by_the_defects": 29, "by_their_mass_alone": 39, "by_their_bonds_alone": 35, "in_the_pure_crystal": 190}}}, "lowest_resonance": {"frequency_THz": 2.4}, "the_guest's_neighbours": [{"to": "3 O", "distance_Å": 2.09, "stretching_constant_eV_per_Å2": 11.6}, {"to": "1 O", "distance_Å": 2.16, "stretching_constant_eV_per_Å2": 6.5}, {"to": "1 O", "distance_Å": 2.17, "stretching_constant_eV_per_Å2": 6.4}], "Ga's_neighbours_in_the_pure_crystal": [{"to": "3 O", "distance_Å": 1.91, "stretching_constant_eV_per_Å2": 6.9}, {"to": "1 O", "distance_Å": 1.96, "stretching_constant_eV_per_Å2": 5.1}, {"to": "1 O", "distance_Å": 1.97, "stretching_constant_eV_per_Å2": 4.8}], "principal_stiffnesses_against_moving_that_atom_alone_eV_per_Å2": {"Er": [18.2, 23.0, 23.0], "Ga in the pure crystal": [16.3, 19.0, 19.0]}}}, "agreement": "At 300 K, 1e20 of these defects per cm³ lower the mean conductivity by 18% in r²SCAN, 18% in HSE06 and 17% in PBEsol. So the methods agree closely on the added resistivity, whose largest value is 1.06 times the smallest. Beside that of the Ga that it replaces, the guest's mean stiffness is 11% higher in r²SCAN, 17% higher in HSE06 and 18% higher in PBEsol. In every method the change of mass alone scatters more than that of the bonds. The lowest resonance is at 2.4 THz in r²SCAN, 3.6 THz in HSE06 and 2.4 THz in PBEsol.", "structure": {"host": {"cell_in_Å": {"r²SCAN": {"a": 3.317, "c": 25.809}, "HSE06": {"a": 3.313, "c": 25.837}, "PBEsol": {"a": 3.317, "c": 25.791}}, "sites_in_r²SCAN": [["Zn", "3a", 0.0, 0.0, -0.0004], ["In", "3a", 0.0, 0.0, 0.2153], ["Ga", "3a", 0.0, 0.0, 0.4313], ["O", "3a", 0.0, 0.0, 0.0973], ["O", "3a", 0.0, 0.0, 0.3548], ["O", "3a", 0.0, 0.0, 0.507], ["O", "3a", 0.0, 0.0, 0.9232]], "starting_structure": "a calculated one from the Materials Project"}, "the_guest's_place_in_r²SCAN_as_fractions_of_the_cell": [0.0, 0.0, 0.43], "nearby_atoms_in_r²SCAN_in_Å_from_the_guest_with_x_along_a_and_y_in_the_plane_of_a_and_b": [["Er", 0.0, 0.0, 0.0], ["O", -1.82, 1.05, 0.01], ["O", 0.0, -2.1, 0.01], ["O", 1.82, 1.05, 0.01], ["O", 0.0, 0.0, 2.16], ["O", 0.0, 0.0, -2.18], ["Zn", -1.71, 0.99, -2.54], ["Zn", 0.0, -1.97, -2.54], ["Zn", 1.71, 0.99, -2.54], ["Ga", 1.68, -2.93, 0.05], ["Ga", 1.7, 2.93, 0.05], ["Ga", -1.7, 2.93, 0.05], ["Ga", 3.38, 0.01, 0.05], ["Ga", -3.38, 0.01, 0.05], ["Ga", -1.68, -2.93, 0.05]]}, "notes": {"on all the methods": ["These values are for this defect alone, spread at random, with no clusters or precipitates. The higher concentrations may be far more than the crystal can dissolve.", "The 4f electrons of Er are held in the core, as many as Er³⁺ has.", "Spin–orbit coupling is left out.", "In r²SCAN, the added resistivity at 1e20 per cm³ changes by 0.13% without the finest mesh of wavevectors, by relaxation times, and by 0.31% if the second neighbours' own force constants come from the strain alone.", "The real material's atoms are disordered, which scatters phonons strongly. This ordered model conducts much better, so a defect lowers its conductivity by a larger share.", "The pure crystal's own force constants and scattering rates were calculated once beforehand, in 1,491 core-hours, which the runs below leave out."]}, "run_times": ["r²SCAN relaxation in VASP (63 atoms): 683 s on 16 vCPUs (AMD EPYC).", "r²SCAN force constants in VASP, 2 runs (63 atoms): 980 to 2,833 s each on 16 vCPUs (AMD EPYC).", "the change in the force constants, and the supercell's stability, 4 runs: 1 to 2 s each on 4 vCPUs (AMD EPYC, Intel Xeon).", "r²SCAN relaxation in VASP (175 atoms): 1,912 s on 32 vCPUs (AMD EPYC).", "r²SCAN force constants in VASP, 4 runs (175 atoms): 2,502 to 4,582 s each on 32 vCPUs (AMD EPYC, Intel Xeon).", "the T-matrix, and the Boltzmann equation in phono3py, 3 runs: 190 to 224 s each on 16 vCPUs (AMD EPYC, Intel Xeon).", "the scattering's phase shifts, for any resonances, 3 runs: 71 to 81 s each on 16 vCPUs (AMD EPYC).", "HSE06 relaxation in VASP (63 atoms): 1,277 s on 16 vCPUs (AMD EPYC).", "HSE06 force constants in VASP, 4 runs (63 atoms): 2,617 to 4,635 s each on 16 vCPUs (AMD EPYC, Intel Xeon).", "PBEsol relaxation in VASP (63 atoms): 196 s on 16 vCPUs (AMD EPYC).", "PBEsol force constants in VASP (63 atoms): 1,639 s on 16 vCPUs (Intel Xeon)."]}